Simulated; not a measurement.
{"formula": "Pa3TeBr7", "space_group": "P3m1", "property": "relaxed structure and formation energy", "method": {"name": "r²SCAN+rVV10", "program": "dft", "known_error": "On compounds of Pa to Cm in our tests, with or without rVV10, it missed over 50 measured formation enthalpies by 0.07 to 0.08 eV per atom and 147 volumes by 2.2% on average. Its competing phases and elements may have used any of our builds. Put on one zero, their energies agreed within 0.13 meV per atom in nine of ten, but about one magnetic run in fifty ended in another state."}, "notes": ["The values with spin–orbit coupling rest on a further run, with no atom moved and the spins started along c. All the others leave it out. With Pa to Cm we haven't tested the coupling's effect on the formation energy against measurement, and it can differ much between functionals and between programs.", "The hull is built from a list of measured and predicted phases of these elements, in the same method. Most of those were relaxed by a learned potential and then loosely by DFT, which in a few left the potential's cell as it was.", "In our tests the cohesive energies of Th to Cm missed by up to 1 eV per atom.", "A label such as Br1 counts that element's sites, in the structure's order.", "Our list of phases has no other structure of this formula, so none was compared.", "Few compounds of Pa have been made, so a missing competing phase is likelier than usual.", "A partly filled 5f shell has several states in r²SCAN, and a calculation can end in one that is up to 0.1 eV per atom above the lowest, with another gap and another ranking of the magnetic orders.", "The moments on protactinium are the spins alone, without the orbital moment, which opposes the spin and is usually as large or larger. The real moments on protactinium, and their order, may be quite different, or they may vanish.", "Protactinium has no stable isotope, so this crystal is radioactive.", "With spin–orbit coupling a gap in r²SCAN+rVV10 is usually too narrow, so it needn't be nearer the real one than the gap without.", "r²SCAN+rVV10 can choose the wrong magnetic order, or give one to a crystal that really has none."], "caution": "Some of these results are doubtful; see the notes after them.", "structure": {"cell": {"a": 7.812, "c": 6.828}, "sites": [["Pa", "3d", 0.1696, 0.8304, 0], ["Te", "1a", 0, 0, 0.2921], ["Br", "1b", "1/3", "2/3", 0.7052], ["Br", "3d", 0.5059, 0.4941, 0.256], ["Br", "3d", 0.8266, 0.1734, 0.7483]], "relaxed_in": "r²SCAN+rVV10", "before_relaxation": {"source": "a calculated one from the Alexandria database", "space_group": "P3m1", "cell": {"a": 7.956, "c": 7.53}, "sites": [["Pa", "3d", 0.171, 0.829, 0], ["Te", "1a", 0, 0, 0.2593], ["Br", "1b", "1/3", "2/3", 0.7353], ["Br", "3d", 0.5025, 0.4975, 0.2314], ["Br", "3d", 0.8303, 0.1697, 0.7739]]}}, "values": {"formation_energy_eV_per_atom": -1.454, "energy_above_hull_meV_per_atom": 85, "cohesive_energy_eV_per_atom": 4.5, "band_gap_eV": 0.55, "gap_is_direct": false, "least_direct_gap_eV": 0.58, "density_g_per_cm3": 6.35, "volume_Å3_per_atom": 32.81, "magnetic_order": "ferromagnetic", "kind_of_order_is_decided_in_this_method": false, "net_moment_μB_per_formula_unit": 6.0, "formation_energy_with_spin_orbit_eV_per_atom": -1.445, "band_gap_with_spin_orbit_eV": 0.44, "dimensions_of_bonding": 2, "is_polar": true, "nearest_neighbours_Å": {"Pa–Br": 2.87, "Pa–Te": 3.04}, "neighbours": {"Pa": "5 Br (2 at 2.87, 2 at 2.89 and 1 at 2.99 Å), 1 Te at 3.04 Å and 2 Pa at 3.84 Å [PaBr₅Te octahedron, angles 83 to 98°]", "Te": "3 Pa at 3.04 Å", "Br1": "3 Pa at 2.99 Å", "Br2": "2 Pa at 2.87 Å (84° apart)", "Br3": "2 Pa at 2.89 Å (87° apart)"}, "lowest_mixture_of_other_formulas": [{"formula": "PaBr3", "space_group": "Cmcm", "share_of_atoms": 0.849, "formation_energy_eV_per_atom": -1.637, "structure_is_by_analogy": true}, {"formula": "Pa7Te12", "space_group": "P-6", "share_of_atoms": 0.142, "formation_energy_eV_per_atom": -1.039, "structure_is_by_analogy": true}, {"formula": "Pa7Te", "space_group": "Fm-3m", "share_of_atoms": 0.009, "formation_energy_eV_per_atom": -0.245, "structure_is_from": "Alexandria"}], "energy_above_that_mixture_meV_per_atom": 85}, "notes_on_the_results": {"notes": ["DFT reaches this structure both by itself and after a learned potential has taken the relaxation's first steps. No distortion of lower symmetry was looked for, except any that an order of spins or orbitals brings, so the crystal may be unstable against one.", "Through its 1 Te and 5 Br, Pa shares edges with 4 Pa.", "The strongest bonds, judged by their lengths, form layers, and the shortest contact between those is Br–Br at 3.85 Å.", "The formation energy is relative to tetragonal Pa, trigonal Te and solid Br₂.", "The magnetic order is undecided, since the lowest states are too close to rank with confidence.", "The band gap is indirect, from M to A. Both edges of the gap belong to the majority spin. The least direct gap within one spin lies at Γ. r²SCAN puts the filled 5f levels of protactinium too high and the empty ones too low, so the real gap may be much wider than r²SCAN's, as it was by 1.5 to 2 eV in our tests of three dioxides.", "Spin–orbit coupling changes the gap by at most a third, and on average narrows the direct gaps by under a third of the least one, so the bands are taken not to be inverted by it."]}, "run_times": {"relaxation_and_ground_state": ["The learned potential PET-MAD, first guess at the structure, which DFT may not use (11 atoms): 18 s on 4 vCPUs (Intel Xeon).", "r²SCAN+rVV10 single point, 5 runs (11 atoms): from 12 s (80 k-points, light settings) to 22 s (72 k-points, spin-polarised, light settings) on 4 vCPUs (Intel Xeon), summing to 92 s.", "r²SCAN+rVV10 single point, 15 runs (spin-polarised): from 9 s (11 atoms, 5×5×5 k-mesh, light settings) to 74 s (22 atoms, 36 k-points, light settings) on 16 vCPUs, summing to 7.7 min.", "r²SCAN+rVV10 relaxation, 5 runs (spin-polarised): from 11 s (11 atoms, 36 k-points, 2 steps) to 40 s (11 atoms, 4×4×4 k-mesh, 7 steps) on 16 vCPUs (Intel Xeon), summing to 1.8 min.", "r²SCAN+rVV10 single point (11 atoms, 80 k-points, spin-polarised, light settings): 31 s on 16 vCPUs (AMD EPYC).", "r²SCAN+rVV10 single point with band energies, 2 runs (11 atoms, 150 k-points, spin-polarised): 21 s (bands at 53 k-points) and 28 s (bands at 12 k-points) on 16 vCPUs (Intel Xeon).", "r²SCAN+rVV10 single point with band energies (11 atoms, 48 k-points, bands at 9 k-points, spin-polarised): 25 s on 4 vCPUs (Intel Xeon).", "r²SCAN+rVV10+SOC single point with band energies, 2 runs (11 atoms, 48 k-points): 19 s (with a search for the band edges over many further k-points) and 22 s (bands at 9 k-points) on 16 vCPUs (Intel Xeon).", "Together these used 3.2 vCPU-hours."]}}